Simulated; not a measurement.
{"formula": "Zr6AuBi", "space_group": "Pm-3", "property": "electric field gradients and quadrupole couplings", "method": {"name": "r²SCAN", "program": "dft", "known_error": "In our tests on 74 crystals, 83 quadrupole couplings of various elements lay typically 10% from the measured ones, and within 25% four times in five, though small ones can be far off."}, "notes": ["The gradients are for atoms at rest. Vzz is the tensor's principal value of largest size. A coupling is the size of eQVzz/h, for the isotope's tabulated quadrupole moment Q (Stone, IAEA, INDC(NDS)-0833, 2021).", "Spin–orbit coupling is left out, which can move the gradients at and beside Au and Bi. In our tests it moved some heavy elements' by next to nothing, and Bi's in Bi₂Se₃ by over half."], "caution": "Some of these results are doubtful; see the notes after them.", "structure": {"cell": {"a": 5.597}, "sites": [["Zr", "6f", 0.242, 0, 0.5], ["Au", "1a", 0, 0, 0], ["Bi", "1b", 0.5, 0.5, 0.5]], "relaxed_in": "r²SCAN", "starting_structure": "a calculated one from the Alexandria database"}, "values": {"sites": {"Zr": {"Vzz_1e21_V_per_m2": -7.75, "asymmetry": 0.9, "Vzz_axis": "along ⟨100⟩", "isotope": "91Zr", "quadrupole_coupling_size_MHz": 33.0, "highest_NQR_line_MHz": 8.87}, "Au": {"Vzz_1e21_V_per_m2": 0.0}, "Bi": {"Vzz_1e21_V_per_m2": 0.0}}}, "ground_state": {"method": "r²SCAN", "program": "dft", "energy_above_hull_meV_per_atom": 18, "magnetic_order": "none"}, "notes_on_the_results": {"notes": ["Where the asymmetry is near 1, Vzz's sign and axis say little."]}, "run_times": {"this_property": ["r²SCAN single point with electric field gradients (8 atoms, 2,662 k-points): 10 s on 16 vCPUs (AMD EPYC).", "r²SCAN single point with electric field gradients (8 atoms, 1,024 k-points): 17 s on 4 vCPUs (AMD EPYC).", "Together these used 3.8 vCPU-minutes."]}}